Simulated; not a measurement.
{"formula": "YCu2O4", "space_group": "C2/c", "property": "altermagnetism and spin splitting", "method": {"name": "r²SCAN", "program": "dft", "known_error": "Its classing of a given order agreed with a second analysis for all 137 antiferromagnets in our tests, and r²SCAN overstated the largest splitting by 40% in the one metal that we set against photoemission (Yang et al., arXiv:2405.12575)."}, "notes": ["A mean splitting is over a k-mesh with points where symmetry allows no splitting, which in our tests made it typically 5% too low, and can hide most of a small one.", "The search can miss an order that alternates from cell to cell, which would be no altermagnet. In our tests on 166 altermagnets that such a search had put below all other sorts of order, a missed one cut that lead by over 25% in a quarter of them, and lay below the altermagnet in two.", "The remaining notes are on the crystal's structure and ground state.", "r²SCAN can choose the wrong magnetic order, or give one to a crystal that really has none."], "caution": "The crystal's structure or ground state is in some doubt; see the notes after the results.", "values": {"is_altermagnet": true, "largest_spin_moment_within_a_sphere_μB": 0.57, "wave_type": "d", "mean_splitting_in_the_top_1_eV_of_filled_states_eV": 0.036, "mean_splitting_in_the_bottom_1_eV_of_empty_states_eV": 0.063, "largest_splitting_in_those_filled_states_eV": 0.146, "is_clearly_below_other_sorts_of_order": true, "best_other_order_less_best_altermagnet_meV_per_magnetic_atom": 2.3}, "structure": {"cell": {"a": 7.847, "b": 9.557, "c": 5.601, "beta": 133.7}, "sites": [["Y", "4e", 0, 0.3752, 0.25], ["Cu", "4a", 0, 0, 0], ["Cu", "4c", 0.25, 0.25, 0], ["O", "8f", 0.1536, 0.1785, 0.1951], ["O", "8f", 0.2104, 0.4251, 0.0997]], "relaxed_in": "r²SCAN", "starting_structure": "a calculated one from the Materials Project"}, "ground_state": {"method": "r²SCAN", "program": "dft", "energy_above_hull_meV_per_atom": 0, "magnetic_order": "antiferromagnetic"}, "notes_on_the_results": {"notes": ["In the calculated order, spins are opposed in all of the Cu1–Cu1 pairs at 2.80 Å. An element's sites are numbered as they come in the structure. The real crystal's pattern can be another.", "It is an altermagnet, of d-wave type. No translation or inversion takes one spin's atoms to the other's, but a twofold rotation does. So the two spins' bands are split, with a sign that changes across two surfaces through Γ. Of the orders that were searched, the best that isn't an altermagnet lies 2.3 meV per Cu higher. That compares the best order of each sort on the structure and k-points of the search's rougher runs, and so leaves out what each gains by relaxing. Some planes of its magnetic atoms lie 4.9 Å apart, and with the spins reversed in every other period across those it would be no altermagnet. With no atom moved, that order lies 4.4 meV per Cu higher. The energy that is given for the best other order counts that one too.", "The splittings leave out spin–orbit coupling, and are between each band and the same band of the other spin at its k-point. The largest splitting found in the top 1 eV of the filled states is 0.15 eV, between −0.17 and −0.02 eV from the valence top, at a point near k = (0.32, 0.61, −0.07). Bands are paired in order of energy, which understates a splitting where they cross. Here k is in the reciprocal axes of the conventional cell.", "The remaining notes are on the crystal's structure and ground state.", "Without a U, the gap in r²SCAN of a compound with moments on an open d shell can be several times too narrow."]}, "run_times": {"this_property": ["r²SCAN single point, 2 runs (spin-polarised): 43 s (14 atoms, 128 k-points) and 73 s (28 atoms, 64 k-points) on 16 vCPUs (Intel Xeon)."]}}